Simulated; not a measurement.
{"formula": "Mn8Ge", "space_group": "Fmmm", "property": "magnetic moments under pressure", "method": {"name": "r²SCAN, from cells of slightly less and more volume with the shape and atoms relaxed, at 0 K", "program": "dft", "known_error": "In our tests of r²SCAN on three strongly magnetic metals, the net moment's fall with pressure was within 12% of the measured one in two of them, but three times too small in YFe₂, and in 29 crystals whose d ln m/d ln V was 1 or more, another meta-GGA found no magnetic order in half, and typically differed by a factor of two in the rest."}, "notes": ["r²SCAN can give V, Cr or Mn moments that are too large, or that the real metal lacks, and may then make it far too soft. In one test, on ten metals in which a third or more of the atoms were of those elements and had at least 1 μB, three bulk moduli were 24 to 43% below the measured ones, and the rest within 18%.", "The remaining notes are on the crystal's structure and ground state.", "r²SCAN can give a metal moments that are too large, or that the real one lacks, and can choose the wrong order.", "r²SCAN's large moments on Mn made several metals' volumes over 5% too large in our tests."], "caution": "The crystal's structure or ground state is in some doubt; see the notes after the results.", "structure": {"cell": {"a": 4.208, "b": 9.92, "c": 12.738}, "sites": [["Mn", "8h", 0, 0.3344, 0], ["Mn", "8i", 0, 0, 0.3316], ["Mn", "16m", 0, 0.1683, 0.1682], ["Ge", "4a", 0, 0, 0]], "relaxed_in": "r²SCAN", "starting_structure": "a calculated one from the Alexandria database"}, "values": {"log_moment_slope_with_log_volume": 0.62, "hydrostatic_bulk_modulus_GPa": 81.3}, "ground_state": {"method": "r²SCAN", "program": "dft", "energy_above_hull_meV_per_atom": 28, "magnetic_order": "antiferromagnetic", "kind_of_order_is_decided_in_this_method": false}, "notes_on_the_results": {"notes": ["With 2% less and more volume (steps of 0.02 in ln V), and the shape and atoms relaxed, in the same magnetic order, the pressure changes by +1.69 and −1.56 GPa, which is a bulk modulus of 81.3 GPa. Each 1% of volume changes a by 0.31%, b by 0.37% and c by 0.32%.", "The integral of the spin density's size, which is 3.56 μB per atom, changes by −1.27% when squeezed and by +1.22% when stretched, so d ln m/d ln V is 0.62.", "The remaining notes are on the crystal's structure and ground state.", "The magnetic order is undecided, since the lowest states are too close to rank with confidence."]}, "run_times": {"this_property": ["r²SCAN relaxation in a fixed cell, 6 runs (18 atoms, 324 k-points, spin-polarised): from 36 s (1 step) to 55 s (3 steps) on 16 vCPUs (AMD EPYC), summing to 4.9 min."]}}